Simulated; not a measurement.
{"formula": "MgHg2CdSe4", "space_group": "I-42m", "property": "Seebeck coefficient against doping and temperature", "of": {"carriers": "holes"}, "method": {"name": "Boltzmann equation at a constant relaxation time, on HSE06's bands with spin–orbit coupling, as our own script fitted them to its levels and r²SCAN's", "program": "The DFT code and BoltzTraP2 26.3.1", "known_error": "In our tests on 16 doped crystals with gaps under 1 eV in r²SCAN, it missed 66 measured coefficients by 20 μV/K in the median, and nine in ten by under 70."}, "notes": ["BoltzTraP2 interpolated the bands from 112 k-points that symmetry leaves distinct, and misses further points near the edges by about 1 meV.", "Each mass is that of one parabolic band with as many holes and the same conductivity or Seebeck coefficient.", "The values without an axis are for grains of all orientations side by side.", "While one sign of carrier conducts, the coefficient depends on how the relaxation time changes with energy, and not on its length. The second set of values has scattering in proportion to the density of states, which in doped crystals missed measurements by more, nearly always falling short, and sometimes had the wrong sign.", "Doping only moves the Fermi level in the static crystal's bands, which is crude at 10²¹ per cm³. Phonon drag and polarons are left out, and whether the crystal can be so doped or so heated isn't calculated.", "The remaining notes are on the crystal's structure and ground state.", "Without spin–orbit coupling, a narrow gap in r²SCAN+rVV10 of a compound of Sb, Te, Hg or Tl can be too wide as well as too narrow."], "caution": "Some of these results are doubtful; see the notes after them.", "structure": {"cell": {"a": 6.097, "c": 12.075}, "sites": [["Mg", "2a", 0, 0, 0], ["Hg", "4d", 0, 0.5, 0.25], ["Cd", "2b", 0, 0, 0.5], ["Se", "8i", 0.2445, 0.2445, 0.1208]], "relaxed_in": "r²SCAN+rVV10", "starting_structure": "a calculated one from the Alexandria database"}, "values": {"net_doping_per_cm3": [1e+18, 1e+19, 1e+20, 1e+21], "seebeck_coefficient_microvolt_per_K": {"300 K": [504, 311, 143, 47], "600 K": [615, 418, 230, 93], "900 K": [666, 483, 290, 131]}, "seebeck_coefficient_with_scattering_by_density_of_states_microvolt_per_K": {"300 K": [402, 220, 90, 15], "600 K": [530, 335, 159, 38], "900 K": [207, 394, 211, 63]}, "seebeck_coefficient_by_axis_microvolt_per_K": {"a": {"300 K": [501, 309, 143, 47], "600 K": [614, 417, 230, 93], "900 K": [666, 483, 291, 132]}, "c": {"300 K": [510, 315, 143, 47], "600 K": [616, 418, 230, 92], "900 K": [665, 482, 289, 128]}}, "conductivity_over_relaxation_time_1e18_per_ohm_m_s": {"300 K": [0.035, 0.35, 3.4, 29], "600 K": [0.033, 0.33, 3.2, 29], "900 K": [0.031, 0.31, 3.0, 28]}, "conductivity_over_relaxation_time_by_axis_1e18_per_ohm_m_s": {"a": {"300 K": [0.037, 0.36, 3.5, 30], "600 K": [0.034, 0.34, 3.3, 30], "900 K": [0.032, 0.32, 3.2, 29]}, "c": {"300 K": [0.032, 0.32, 3.1, 27], "600 K": [0.03, 0.3, 3.0, 26], "900 K": [0.029, 0.28, 2.8, 25]}}, "undoped_seebeck_coefficient_microvolt_per_K": {"600 K": -667, "900 K": -436}, "undoped_seebeck_coefficient_with_scattering_by_density_of_states_microvolt_per_K": {"600 K": -859, "900 K": -565}, "undoped_seebeck_coefficient_by_axis_microvolt_per_K": {"a": {"600 K": -664, "900 K": -434}, "c": {"600 K": -671, "900 K": -440}}, "undoped_conductivity_over_relaxation_time_1e18_per_ohm_m_s": {"600 K": 0.00017, "900 K": 0.009}, "undoped_conductivity_over_relaxation_time_by_axis_1e18_per_ohm_m_s": {"a": {"600 K": 0.00017, "900 K": 0.0093}, "c": {"600 K": 0.00016, "900 K": 0.0085}}, "undoped_carriers_of_each_sign_per_cm3": {"600 K": 610000000000000.0, "900 K": 3.6e+16}, "fermi_level_below_the_valence_band_top_eV": {"300 K": [-0.08, -0.01, 0.07, 0.27], "600 K": [-0.22, -0.1, 0.03, 0.26], "900 K": [-0.4, -0.22, -0.03, 0.23]}, "conductivity_mass_in_electron_masses": {"300 K": [0.8, 0.81, 0.84, 0.96], "600 K": [0.86, 0.86, 0.88, 0.98], "900 K": [0.91, 0.91, 0.93, 1.0]}, "seebeck_mass_in_electron_masses": {"300 K": [1.1, 1.1, 1.2, 1.6], "600 K": [1.3, 1.3, 1.3, 1.6], "900 K": [1.4, 1.4, 1.5, 1.7]}, "highest_power_factor_over_relaxation_time_1e10_W_per_m_K2_s": {"300 K": 7.1, "600 K": 25, "900 K": 47}, "doping_at_that_power_factor_per_cm3": {"300 K": 2e+20, "600 K": 1e+21, "900 K": 1e+21}, "seebeck_coefficient_at_that_power_factor_microvolt_per_K": {"300 K": 110, "600 K": 93, "900 K": 131}, "with_a_coefficient_of_at_least_100_microvolt_per_K": {"highest_power_factor_over_relaxation_time_1e10_W_per_m_K2_s": {"600 K": 24}, "doping_at_that_power_factor_per_cm3": {"600 K": 8e+20}, "seebeck_coefficient_at_that_power_factor_microvolt_per_K": {"600 K": 100}}, "gap_of_these_bands_eV": 1.03}, "ground_state": {"method": "r²SCAN+rVV10", "program": "dft", "energy_above_hull_meV_per_atom": 28, "magnetic_order": "none"}, "notes_on_the_results": {"notes": ["The bands are r²SCAN's, corrected by a fit to HSE06's own levels at 35 k-points. Near the edges the fit misses a point that is left out of it by about 2 meV, on average.", "The bands have a gap of 1.03 eV, against a gap of 0.59 eV in r²SCAN with spin–orbit coupling.", "Within 0.3 eV of their top, the valence bands have maxima at Γ (one valley) and at Γ (one valley, 0.04 eV lower).", "The undoped crystal's own electrons and holes change the coefficient by 10 μV/K or more up to 10¹⁸ per cm³ at 900 K, and the second set's often at heavier doping and lower temperature too. Those values hang on the gap, and on giving electrons and holes the same relaxation time.", "The undoped values hang on the gap, and the coefficient above all on the assumption that electrons and holes have the same relaxation time. At 600 and 900 K they hold only for a perfect crystal, since a real one's defects can outnumber so few carriers. At 600 K the coefficient can be tens of μV/K off, since the sums count no state over 18 kT from the Fermi level. At 300 K the gap is too wide for the sums to give them.", "The highest power factor is sought among the dopings of 10¹⁷ to 10²¹ per cm³ that give the coefficient the carriers' own sign, and leave the Fermi level within 0.5 eV of the gap. At 600 and 900 K it is still rising at one of those limits. At 600 K its coefficient is under 100 μV/K in size, so the carriers' own conduction of heat would leave a poor thermoelectric."]}, "run_times": {"this_property": ["r²SCAN single point, 2 runs (8 atoms): 12 s (75 k-points) and 21 s (200 k-points) on 4 vCPUs (Intel Xeon).", "r²SCAN single point with band energies, 2 runs (8 atoms, 5×5×5 k-mesh): 14 s (bands at 70 k-points) and 19 s (bands at 3 k-points) on 4 vCPUs.", "r²SCAN+SOC single point with band energies, 4 runs (8 atoms, 75 k-points): from 14 s (bands at 16 k-points) to 40 s (bands at 70 k-points) on 16 vCPUs (AMD EPYC), summing to 98 s.", "r²SCAN+SOC single point with band energies, 2 runs (8 atoms, 75 k-points): 39 s (bands at 2 k-points) and 43 s (bands at 5 k-points) on 4 vCPUs (AMD EPYC).", "Gaussian-process model of a hybrid's correction to the bands, 3 runs: 1 s each on 4 vCPUs (Intel Xeon), summing to 3 s.", "HSE06+SOC single point with band energies, 2 runs (8 atoms, 16 k-points, light settings): 3.2 min (bands at 12 k-points) and 4.4 min (bands at 18 k-points) on 16 vCPUs (AMD EPYC).", "BoltzTraP2, band interpolation and Boltzmann transport (8 atoms, 10 bands, 112 irreducible k-points): 8 s on 4 vCPUs (Intel Xeon).", "BoltzTraP2, band interpolation and search for valleys (8 atoms, 10 bands, 112 irreducible k-points): 7 s on 4 vCPUs (Intel Xeon).", "Together these used 2.6 vCPU-hours."]}}